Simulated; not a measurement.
{"formula": "Pu2SeF4", "space_group": "R-3m", "property": "band gap", "method": {"name": "HSE06, without phonons or spin–orbit coupling", "program": "dft", "known_error": "We have no test on such magnets, and in our tests on four magnetic dioxides of actinides HSE06 missed the measured gap by 0.3 eV on average."}, "notes": ["HSE06 with spin–orbit coupling isn't set up here for magnets.", "Spin–orbit coupling, which is left out, splits a partly filled f shell, and may change this gap markedly.", "The remaining notes are on the crystal's structure and ground state.", "A partly filled 5f shell has several states in r²SCAN, and a calculation can end in one that is up to 0.1 eV per atom above the lowest, with another gap and another ranking of the magnetic orders.", "r²SCAN puts the filled 5f levels of plutonium too high and the empty ones too low, so the real gap may be much wider than r²SCAN's, as it was by 1.5 to 2 eV in our tests of three dioxides.", "The ground state's two gaps alone don't show whether spin–orbit coupling has inverted the bands.", "r²SCAN can choose the wrong magnetic order, or give one to a crystal that really has none."], "caution": "The crystal's structure or ground state is in some doubt; see the notes after the results.", "values": {"band_gap_eV": 2.3, "gap_type": "direct", "valence_top_at": "Γ", "conduction_bottom_at": "Γ", "least_direct_gap_eV": 2.3, "band_gap_with_spin_orbit_eV": null}, "structure": {"cell": {"a": 4.124, "c": 22.682}, "sites": [["Pu", "6c", 0, 0, 0.2434], ["Se", "3a", 0, 0, 0], ["F", "6c", 0, 0, 0.1383], ["F", "6c", 0, 0, 0.4308]], "relaxed_in": "r²SCAN", "starting_structure": "a calculated one from the Alexandria database"}, "ground_state": {"method": "r²SCAN", "program": "dft", "energy_above_hull_meV_per_atom": 5, "band_gap_eV": 0.39, "band_gap_with_spin_orbit_eV": 0.21, "magnetic_order": "ferromagnetic", "kind_of_order_is_decided_in_this_method": false}, "notes_on_the_results": {"notes": ["Both edges belong to the majority spin.", "The remaining notes are on the crystal's structure and ground state.", "The ground state's moments on plutonium are the spins alone, without the orbital moments that spin–orbit coupling brings. The real moments on plutonium, and their order, may be quite different, or they may vanish.", "The magnetic order is undecided, since the lowest states are too close to rank with confidence.", "Its orbitals stay ordered only under a strain of 1.5%, more than they cause, so that was kept, and its energy is a little above its minimum.", "A distortion to a lower symmetry strains the crystal by up to 1.1%, which is averaged out in the structure that is given.", "A run with spin–orbit coupling can settle in several states, so it was started both afresh and from the saved density of a run without the coupling. The start from the density gives the values with the coupling, since it ended 9 meV per Pu atom below the fresh start, which had a gap of 0.24 eV. These starts can't rule out a still lower state. Each run that read the density was on the DFT code, and its time includes a repeat of the run that saved it."]}, "run_times": {"this_property": ["HSE06 single point with band energies, with its SCF unconverged, 2 runs (7 atoms, 64 k-points, bands at 3 k-points, spin-polarised): 18 to 33 s each on 16 vCPUs (AMD EPYC).", "PBEsol+U single point, 2 runs (7 atoms, 24 k-points, spin-polarised): 12 to 61 s each on 4 vCPUs (Intel Xeon).", "PBEsol+U search for the lowest filling of the orbitals (7 atoms, 24 k-points, spin-polarised, light settings): 91 s on 4 vCPUs (Intel Xeon).", "HSE06 single point with band energies (7 atoms, 64 k-points, bands at 3 k-points, spin-polarised): 1.8 min on 16 vCPUs (Intel Xeon).", "Together these used 53 vCPU-minutes."]}}